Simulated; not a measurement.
{"material": "Ga on BP(110)", "family": "semiconductors under one contact", "design": {"semiconductor": "BP", "face": "(110)", "contact": "Ga"}, "name": "Ga on BP(110)", "semiconductor": "BP", "semiconductor_face": "(110)", "contact": "Ga", "contact_structure": "α-gallium", "contact_space_group": "Cmce", "spin": "none, so any magnetic order is left out", "terminating_element": null, "segregated_element": null, "method": "Periodic cells of alternating semiconductor and contact, each with two interfaces and its own orientation of the contact, which takes the strain. The learned potential PET-MAD chose each cell's endings and arrangement. Our DFT code then relaxed all but the semiconductor's middle in r²SCAN (PAW, 480 eV). A barrier joins r²SCAN's Fermi level to the bulk's HSE06 band edges through the electrostatic potential in that middle, with spin–orbit coupling in the valence edge. It and the interface energy are means of the cell's two interfaces. The interface energy is against the bulk semiconductor and the strained contact, whose strain energy is the learned potential's, at the chemical potentials given, which are in the middle of any range that is left free, and against the pure element for any added atoms. That with no reservoir has each cell at the potentials that favour it least, of those that the two crystals allow. A relaxation has settled once its forces are under 0.12 eV/Å and the next step promises under 0.03 eV, or once they are under 0.35 eV/Å and two steps have gained under 0.03 eV.", "check_against_measurements": {"summary": "The calculated electron barriers were compared with 84 published values, for cleanly laid metals and a few silicides on 16 semiconductors, and their difference between two semiconductors under one contact was 0.42 eV off (root mean square), or 0.38 eV without two partly finished cases. Diamond, SiC, GaN and ZnO were then set aside, as their barriers had been 0.6 to 1.2 eV off in separate checks of changing the contact, and on the other eleven it was 0.30 eV off, against 0.58 eV for predicting none, with barriers that were 0.16 eV too low on average, and nearly 0.4 eV on ZnS, ZnTe and CdTe. The difference between two contacts on one III–V crystal was worse than predicting none, and so was that between two nitrides or other such compounds on Si or Ge. On Ge, counting a later comparison, six of the seven contacts that were calculated under 0.35 eV measure 0.49 to 0.60. The ordered alloys, InAs, GaSb, AlSb, AlP, BP, BAs, BeTe, CdSe, the polar faces of CdS, compound contacts on any of these but Si and Ge, hole barriers, interface energies and the effect of changing the face are unchecked.", "properties": {"electron barrier": {"bar": "missed, with an error in a change of 0.42 eV, against a bar of 0.40 and 1.50 for predicting no change, once two partly finished cases are counted", "least_change_taken_as_resolved": "0.45 eV"}}, "failed": {"a barrier's change between two contacts on one III–V crystal": "an error in a change of 0.22 eV, against a bar of 0.40 and 0.17 for predicting no change", "a barrier's change between two nitrides or other such compounds on Si or Ge": "an error in a change of 0.36 eV, against a bar of 0.40 and 0.26 for predicting no change"}}, "notes": ["every interface is clean and at 0 K; the search lets the outer 3 to 4 Å of each crystal mix, which for a reactive metal can take up most or all of the contact, as that may be only 11 Å thick", "the search is short and can miss the lowest arrangement, and the barriers have no image lowering or band bending", "the k-mesh is shifted to leave out the zone's centre, so states at a band's very edge aren't sampled; a negative barrier means that the Fermi level lies in the band, and its size is rough", "VASP supplied the band edges' small steps from the k-mesh to the true extrema, and the spin–orbit shift"], "caution": "Some of these results are doubtful; see the notes after them.", "electron_barrier_eV": 1.46, "hole_barrier_eV": 0.49, "hse06_band_gap_eV": 1.95, "interface_energy_J_per_m2": 1.34, "interface_energy_with_no_reservoir_J_per_m2": 1.54, "values_are": "means over the cells", "cells_without_a_result": 0, "barrier_standard_error_eV": 0.1, "barrier_standard_error_is": "from the 0.14 eV by which such a contact's cells usually scatter", "chemical_potentials_against_the_elements_eV": {"B": -0.48, "P": -0.48, "Ga": 0.0}, "cells": [{"contact_face": "(010)", "contact_strains_percent": [0.9, -5.0], "area_angstrom2": 58.1, "formula": "B45Ga43P48", "electron_barrier_eV": 1.47, "hole_barrier_eV": 0.48, "interface_energy_J_per_m2": 1.34, "rough_electron_barriers_at_the_semiconductors_upper_and_lower_faces_from_the_field_in_its_middle_eV": [1.34, 1.59], "k_mesh": [4, 4, 1], "largest_force_eV_per_angstrom": 0.069, "relaxation_settled": true, "thickest_mixed_layer_angstrom": 0.0, "contact_atoms": 43, "contact_atoms_over_3.6_angstrom_from_the_semiconductors": 30, "structure_from_the_learned_potential": {"lattice_angstrom": [[-6.409, 0.0, 0.0], [-3.205, -9.064, 0.0], [-1.018, -2.836, 32.961]], "species": ["Ga", "Ga", "Ga", "Ga", "Ga", "Ga", "Ga", "Ga", "Ga", "Ga", "Ga", "Ga", "Ga", "P", "P", "B", "P", "P", "B", "B", "P", "P", "B", "B", "B", "B", "P", "P", "B", "P", "B", "P", "B", "P", "B", "P", "B", "P", "B", "P", "B", "P", "B", "P", "B", "P", "B", "P", "B", "P", "B", "P", "B", "P", "B", "P", "B", "P", "B", "P", "B", "P", "B", "P", "B", "P", "B", "P", "B", "P", "B", "P", "B", "P", "B", "P", "B", "P", "B", "P", "B", "P", "B", "P", "B", "P", "B", "P", "B", "P", "B", "P", "P", "P", "B", "P", "B", "B", "P", "B", "B", "P", "B", "P", "P", "P", "Ga", "Ga", "Ga", "Ga", "Ga", "Ga", "Ga", "Ga", "Ga", "Ga", "Ga", "Ga", "Ga", "Ga", "Ga", "Ga", "Ga", "Ga", "Ga", "Ga", "Ga", "Ga", "Ga", "Ga", "Ga", "Ga", "Ga", "Ga", "Ga", "Ga"], "cartesian_positions_angstrom": [[-3.152, -7.133, -12.996], [-6.38, -2.71, -12.712], [-1.854, -0.955, -12.699], [-4.878, -5.231, -12.538], [-4.607, -0.613, -12.39], [-7.401, -5.443, -12.42], [-2.733, -3.471, -12.496], [-7.982, -7.33, -10.838], [-4.74, -3.046, -10.837], [-3.524, -8.939, -10.791], [-6.017, -8.792, -10.648], [-1.685, -3.89, -10.136], [-4.824, -6.876, -9.327], [-6.586, -5.447, -8.934], [-3.051, -5.477, -8.917], [-4.78, -2.255, -8.847], [-6.412, -1.194, -8.823], [-3.167, -1.169, -8.807], [-8.015, -6.713, -8.766], [-1.592, -2.287, -8.748], [-8.005, -7.932, -7.257], [-4.8, -3.391, -7.251], [-3.194, -9.076, -7.23], [-6.406, -9.073, -7.21], [-6.408, -4.507, -7.211], [-3.204, -4.516, -7.204], [-4.802, -7.967, -7.208], [-1.6, -3.375, -7.156], [-8.009, -6.804, -5.626], [-6.398, -1.129, -5.61], [-4.802, -6.803, -5.621], [-3.212, -1.129, -5.603], [-4.804, -2.271, -5.617], [-6.402, -5.667, -5.626], [-1.601, -2.244, -5.579], [-3.204, -5.668, -5.62], [-6.409, -4.532, -4.006], [-8.012, -7.931, -4.006], [-3.205, -4.532, -4.006], [-4.807, -7.931, -4.006], [-3.205, 0.0, -4.006], [-4.807, -3.399, -4.006], [0.0, 0.0, -4.006], [-1.602, -3.399, -4.006], [-4.807, -2.266, -2.403], [-6.409, -5.665, -2.403], [-1.602, -2.266, -2.403], [-3.205, -5.665, -2.403], [-4.807, -6.798, -2.403], [-3.205, -1.133, -2.403], [-8.012, -6.798, -2.403], [-6.409, -1.133, -2.403], [-3.205, 0.0, -0.801], [-4.807, -3.399, -0.801], [0.0, 0.0, -0.801], [-1.602, -3.399, -0.801], [-3.205, -4.532, -0.801], [-4.807, -7.931, -0.801], [-6.409, -4.532, -0.801], [-8.012, -7.931, -0.801], [-4.807, -6.798, 0.801], [-3.205, -1.133, 0.801], [-8.012, -6.798, 0.801], [-6.409, -1.133, 0.801], [-1.602, -2.266, 0.801], [-3.205, -5.665, 0.801], [-4.807, -2.266, 0.801], [-6.409, -5.665, 0.801], [-3.205, -4.532, 2.403], [-4.807, -7.931, 2.403], [-6.409, -4.532, 2.403], [-8.012, -7.931, 2.403], [0.0, 0.0, 2.403], [-1.602, -3.399, 2.403], [-3.205, 0.0, 2.403], [-4.807, -3.399, 2.403], [-1.602, -2.266, 4.006], [-3.205, -5.665, 4.006], [-4.807, -2.266, 4.006], [-6.409, -5.665, 4.006], [-8.012, -6.798, 4.006], [-6.409, -1.133, 4.006], [-4.807, -6.798, 4.006], [-3.205, -1.133, 4.006], [-0.003, -0.004, 5.641], [-1.604, -3.4, 5.596], [-3.207, -0.005, 5.635], [-4.81, -3.401, 5.585], [-6.41, -4.522, 5.576], [-8.013, -7.936, 5.644], [-3.208, -4.524, 5.573], [-4.811, -7.937, 5.645], [-3.209, -5.639, 7.164], [-6.414, -5.63, 7.173], [-4.813, -2.295, 7.192], [-3.213, -1.176, 7.219], [-1.61, -2.29, 7.212], [-8.012, -6.762, 7.225], [-6.413, -1.178, 7.231], [-4.813, -6.77, 7.235], [-3.216, -4.533, 8.739], [-4.816, -3.466, 8.762], [-6.419, -4.522, 8.762], [-1.618, -3.459, 8.799], [-7.998, -7.475, 9.084], [-4.809, -7.51, 9.098], [-3.215, -0.19, 9.436], [-6.37, -0.165, 9.46], [-3.208, -6.016, 10.217], [-6.408, -6.0, 10.247], [-4.776, -2.008, 10.61], [-1.828, -2.15, 10.801], [-0.261, -0.123, 12.167], [-6.248, -8.905, 12.354], [-3.448, -3.143, 12.626], [-6.271, -2.759, 12.584], [-3.012, -5.789, 12.65], [-6.623, -6.313, 12.667], [-4.6, -7.423, 14.043], [-7.789, -4.284, 14.113], [-4.671, -1.208, 14.044], [-5.074, -4.693, 14.094], [-1.809, -1.538, 14.112], [-8.308, -7.72, 14.066], [-5.086, -7.735, 16.479], [-1.85, -4.553, 16.581], [-5.001, -1.596, 16.502], [-1.289, -1.251, 16.554], [-7.81, -7.205, 16.454], [-4.58, -4.192, 16.509], [-9.3, -8.718, 18.024], [-6.252, -5.774, 17.991], [-2.94, -2.596, 18.098], [-3.57, -6.166, 17.939], [-6.524, -3.097, 18.173], [-3.411, -0.044, 18.111]]}, "structure_relaxed_in_r2scan": {"lattice_angstrom": [[-6.409, 0.0, 0.0], [-3.205, -9.064, 0.0], [-0.817, -2.832, 33.097]], "species": ["Ga", "Ga", "Ga", "Ga", "Ga", "Ga", "Ga", "Ga", "Ga", "Ga", "Ga", "Ga", "Ga", "P", "P", "B", "P", "P", "B", "B", "P", "P", "B", "B", "B", "B", "P", "P", "B", "P", "B", "P", "B", "P", "B", "P", "B", "P", "B", "P", "B", "P", "B", "P", "B", "P", "B", "P", "B", "P", "B", "P", "B", "P", "B", "P", "B", "P", "B", "P", "B", "P", "B", "P", "B", "P", "B", "P", "B", "P", "B", "P", "B", "P", "B", "P", "B", "P", "B", "P", "B", "P", "B", "P", "B", "P", "B", "P", "B", "P", "B", "P", "P", "P", "B", "P", "B", "B", "P", "B", "B", "P", "B", "P", "P", "P", "Ga", "Ga", "Ga", "Ga", "Ga", "Ga", "Ga", "Ga", "Ga", "Ga", "Ga", "Ga", "Ga", "Ga", "Ga", "Ga", "Ga", "Ga", "Ga", "Ga", "Ga", "Ga", "Ga", "Ga", "Ga", "Ga", "Ga", "Ga", "Ga", "Ga"], "cartesian_positions_angstrom": [[-3.351, -7.155, -12.869], [-6.356, -2.735, -12.608], [-1.756, -0.804, -12.7], [-5.124, -5.559, -11.99], [-4.45, -0.768, -12.394], [-7.654, -5.492, -12.528], [-2.651, -3.273, -12.514], [-7.998, -7.332, -10.822], [-4.667, -3.268, -10.759], [-3.462, -8.978, -10.759], [-6.002, -8.739, -10.602], [-1.666, -3.873, -10.128], [-4.829, -6.842, -9.294], [-6.591, -5.442, -8.914], [-3.058, -5.472, -8.904], [-4.772, -2.287, -8.852], [-6.396, -1.211, -8.808], [-3.174, -1.171, -8.799], [-8.018, -6.703, -8.771], [-1.593, -2.275, -8.749], [-8.007, -7.929, -7.255], [-4.799, -3.393, -7.229], [-3.187, -9.08, -7.228], [-6.416, -9.077, -7.208], [-6.412, -4.497, -7.197], [-3.204, -4.508, -7.193], [-4.804, -7.98, -7.206], [-1.603, -3.37, -7.15], [-8.01, -6.803, -5.626], [-6.398, -1.131, -5.607], [-4.803, -6.803, -5.623], [-3.215, -1.129, -5.6], [-4.805, -2.268, -5.61], [-6.404, -5.669, -5.627], [-1.603, -2.239, -5.577], [-3.205, -5.67, -5.621], [-6.409, -4.532, -4.006], [-8.012, -7.931, -4.006], [-3.205, -4.532, -4.006], [-4.807, -7.931, -4.006], [-3.205, 0.0, -4.006], [-4.807, -3.399, -4.006], [0.0, 0.0, -4.006], [-1.602, -3.399, -4.006], [-4.807, -2.266, -2.403], [-6.409, -5.665, -2.403], [-1.602, -2.266, -2.403], [-3.205, -5.665, -2.403], [-4.807, -6.798, -2.403], [-3.205, -1.133, -2.403], [-8.012, -6.798, -2.403], [-6.409, -1.133, -2.403], [-3.205, 0.0, -0.801], [-4.807, -3.399, -0.801], [0.0, 0.0, -0.801], [-1.602, -3.399, -0.801], [-3.205, -4.532, -0.801], [-4.807, -7.931, -0.801], [-6.409, -4.532, -0.801], [-8.012, -7.931, -0.801], [-4.807, -6.798, 0.801], [-3.205, -1.133, 0.801], [-8.012, -6.798, 0.801], [-6.409, -1.133, 0.801], [-1.602, -2.266, 0.801], [-3.205, -5.665, 0.801], [-4.807, -2.266, 0.801], [-6.409, -5.665, 0.801], [-3.205, -4.532, 2.403], [-4.807, -7.931, 2.403], [-6.409, -4.532, 2.403], [-8.012, -7.931, 2.403], [0.0, 0.0, 2.403], [-1.602, -3.399, 2.403], [-3.205, 0.0, 2.403], [-4.807, -3.399, 2.403], [-1.602, -2.266, 4.006], [-3.205, -5.665, 4.006], [-4.807, -2.266, 4.006], [-6.409, -5.665, 4.006], [-8.012, -6.798, 4.006], [-6.409, -1.133, 4.006], [-4.807, -6.798, 4.006], [-3.205, -1.133, 4.006], [-0.001, 0.0, 5.63], [-1.606, -3.404, 5.585], [-3.206, 0.001, 5.632], [-4.808, -3.404, 5.581], [-6.41, -4.521, 5.574], [-8.013, -7.932, 5.645], [-3.208, -4.523, 5.574], [-4.808, -7.933, 5.646], [-3.209, -5.636, 7.16], [-6.41, -5.632, 7.161], [-4.809, -2.299, 7.188], [-3.209, -1.177, 7.208], [-1.605, -2.294, 7.197], [-8.011, -6.751, 7.22], [-6.408, -1.181, 7.203], [-4.811, -6.761, 7.228], [-3.214, -4.537, 8.758], [-4.814, -3.464, 8.762], [-6.411, -4.541, 8.766], [-1.607, -3.467, 8.767], [-8.01, -7.471, 9.076], [-4.817, -7.507, 9.09], [-3.234, -0.139, 9.381], [-6.392, -0.125, 9.35], [-3.212, -6.042, 10.23], [-6.42, -6.027, 10.253], [-4.769, -1.974, 10.611], [-1.628, -2.101, 10.712], [-0.101, -0.009, 12.05], [-6.084, -8.986, 12.153], [-3.308, -3.108, 12.554], [-6.236, -2.769, 12.638], [-3.058, -5.946, 12.687], [-6.571, -6.323, 12.699], [-4.69, -7.539, 14.226], [-7.851, -4.254, 14.177], [-4.472, -1.295, 14.183], [-4.981, -4.629, 14.104], [-1.615, -1.419, 14.187], [-8.266, -7.786, 14.118], [-5.132, -7.875, 16.695], [-1.857, -4.625, 16.62], [-4.946, -1.644, 16.627], [-1.214, -1.419, 16.643], [-7.789, -7.32, 16.542], [-4.664, -4.243, 16.553], [-9.391, -8.716, 18.128], [-6.327, -5.66, 18.088], [-3.064, -2.637, 18.163], [-3.664, -6.116, 18.063], [-6.706, -2.936, 18.637], [-3.536, -0.003, 18.534]]}}, {"contact_face": "(110)", "contact_strains_percent": [1.8, -4.6], "area_angstrom2": 58.1, "formula": "B54Ga48P57", "electron_barrier_eV": 1.45, "hole_barrier_eV": 0.5, "interface_energy_J_per_m2": 1.34, "k_mesh": [4, 4, 1], "largest_force_eV_per_angstrom": 0.099, "relaxation_settled": true, "thickest_mixed_layer_angstrom": 0.4, "contact_atoms": 48, "contact_atoms_over_3.6_angstrom_from_the_semiconductors": 33, "structure_from_the_learned_potential": {"lattice_angstrom": [[-6.409, 0.0, 0.0], [-3.205, -9.064, 0.0], [0.658, 4.228, 38.426]], "species": ["Ga", "Ga", "Ga", "Ga", "Ga", "Ga", "Ga", "Ga", "Ga", "Ga", "P", "Ga", "Ga", "B", "B", "P", "P", "P", "P", "B", "B", "P", "P", "B", "B", "P", "B", "P", "B", "B", "B", "P", "P", "B", "P", "B", "P", "P", "B", "P", "B", "B", "P", "B", "P", "B", "P", "B", "P", "B", "P", "B", "P", "B", "P", "B", "P", "B", "P", "B", "P", "B", "P", "B", "P", "B", "P", "B", "P", "B", "P", "B", "P", "B", "P", "B", "P", "B", "P", "B", "P", "B", "P", "B", "P", "B", "P", "B", "P", "B", "P", "B", "P", "B", "P", "B", "P", "B", "P", "B", "P", "B", "P", "B", "P", "B", "P", "B", "P", "P", "P", "P", "B", "B", "B", "B", "P", "B", "B", "P", "P", "P", "P", "Ga", "Ga", "Ga", "Ga", "Ga", "Ga", "Ga", "Ga", "Ga", "Ga", "Ga", "Ga", "Ga", "Ga", "Ga", "Ga", "Ga", "Ga", "Ga", "Ga", "Ga", "Ga", "Ga", "Ga", "Ga", "Ga", "Ga", "Ga", "Ga", "Ga", "Ga", "Ga", "Ga", "Ga", "Ga", "Ga"], "cartesian_positions_angstrom": [[-5.446, -8.41, -15.705], [-6.27, -4.042, -16.832], [-3.715, -1.509, -16.42], [-3.177, -6.702, -16.125], [-6.996, -6.388, -15.832], [-1.13, -1.818, -15.646], [-8.995, -9.155, -15.292], [-3.306, -4.959, -14.247], [-4.536, -2.622, -14.235], [-6.205, -4.619, -14.116], [-1.709, -3.164, -13.806], [-7.36, -8.292, -13.554], [-4.396, -8.346, -13.38], [-4.845, -2.094, -12.125], [-1.668, -2.205, -12.067], [-3.133, -5.803, -12.046], [-3.25, -1.007, -12.003], [-6.318, -5.772, -12.032], [-6.496, -1.038, -12.026], [-7.91, -6.879, -12.003], [-4.727, -6.87, -11.916], [-4.8, -3.364, -10.565], [-1.603, -3.398, -10.493], [-3.191, -4.53, -10.506], [-6.386, -4.517, -10.496], [-7.996, -7.939, -10.384], [-6.401, -9.052, -10.345], [-4.796, -7.938, -10.336], [-3.209, -9.064, -10.361], [-4.793, -2.286, -8.864], [-1.592, -2.286, -8.841], [-3.207, -5.636, -8.845], [-6.404, -5.634, -8.842], [-8.011, -6.77, -8.818], [-3.194, -1.155, -8.803], [-4.806, -6.771, -8.786], [-6.395, -1.156, -8.808], [-4.801, -3.401, -7.238], [-3.2, -4.527, -7.224], [-1.597, -3.401, -7.223], [-6.404, -4.526, -7.222], [-6.405, -9.066, -7.208], [-8.008, -7.923, -7.219], [-3.198, -9.068, -7.211], [-4.802, -7.927, -7.204], [-8.008, -6.797, -5.61], [-6.406, -1.132, -5.608], [-4.804, -6.798, -5.604], [-3.204, -1.132, -5.608], [-4.805, -2.267, -5.621], [-6.405, -5.663, -5.616], [-1.6, -2.265, -5.615], [-3.202, -5.663, -5.616], [-6.409, -4.532, -4.006], [-8.012, -7.931, -4.006], [-3.205, -4.532, -4.006], [-4.807, -7.931, -4.006], [-3.205, 0.0, -4.006], [-4.807, -3.399, -4.006], [0.0, 0.0, -4.006], [-1.602, -3.399, -4.006], [-4.807, -2.266, -2.403], [-6.409, -5.665, -2.403], [-1.602, -2.266, -2.403], [-3.205, -5.665, -2.403], [-4.807, -6.798, -2.403], [-3.205, -1.133, -2.403], [-8.012, -6.798, -2.403], [-6.409, -1.133, -2.403], [-3.205, 0.0, -0.801], [-4.807, -3.399, -0.801], [0.0, 0.0, -0.801], [-1.602, -3.399, -0.801], [-3.205, -4.532, -0.801], [-4.807, -7.931, -0.801], [-6.409, -4.532, -0.801], [-8.012, -7.931, -0.801], [-4.807, -6.798, 0.801], [-3.205, -1.133, 0.801], [-8.012, -6.798, 0.801], [-6.409, -1.133, 0.801], [-1.602, -2.266, 0.801], [-3.205, -5.665, 0.801], [-4.807, -2.266, 0.801], [-6.409, -5.665, 0.801], [-3.205, -4.532, 2.403], [-4.807, -7.931, 2.403], [-6.409, -4.532, 2.403], [-8.012, -7.931, 2.403], [0.0, 0.0, 2.403], [-1.602, -3.399, 2.403], [-3.205, 0.0, 2.403], [-4.807, -3.399, 2.403], [-1.602, -2.266, 4.006], [-3.205, -5.665, 4.006], [-4.807, -2.266, 4.006], [-6.409, -5.665, 4.006], [-8.012, -6.798, 4.006], [-6.409, -1.133, 4.006], [-4.807, -6.798, 4.006], [-3.205, -1.133, 4.006], [-0.005, 0.012, 5.573], [-1.602, -3.404, 5.643], [-3.208, 0.01, 5.574], [-4.811, -3.405, 5.641], [-6.411, -4.538, 5.628], [-8.018, -7.932, 5.598], [-3.206, -4.536, 5.646], [-4.808, -7.934, 5.588], [-3.21, -1.107, 7.167], [-6.413, -1.087, 7.174], [-6.41, -5.725, 7.195], [-4.805, -6.834, 7.201], [-8.017, -6.826, 7.219], [-4.824, -2.226, 7.214], [-1.603, -2.231, 7.223], [-3.211, -5.704, 7.249], [-6.407, -9.068, 8.74], [-3.197, -9.044, 8.761], [-4.803, -7.99, 8.799], [-7.999, -7.974, 8.829], [-4.875, -2.938, 9.068], [-1.622, -2.992, 9.074], [-6.421, -4.754, 9.35], [-3.318, -4.677, 9.477], [-3.264, -1.508, 10.232], [-6.473, -1.489, 10.247], [-4.792, -6.569, 10.724], [-7.463, -6.768, 10.862], [-2.135, -4.526, 11.907], [-6.162, -8.638, 12.205], [-4.001, -2.307, 12.519], [-6.18, -3.718, 12.592], [-3.064, -7.044, 12.581], [-0.701, -0.753, 12.551], [-5.206, -5.84, 13.647], [-2.038, -2.68, 14.06], [-5.011, 0.164, 13.872], [-2.81, -5.13, 14.542], [-5.993, -2.031, 14.747], [-5.905, -8.01, 14.752], [-8.214, -6.999, 15.788], [-4.973, -4.079, 15.727], [-1.828, -0.854, 16.07], [-5.863, -6.253, 16.703], [-2.625, -3.285, 16.665], [-5.761, -0.262, 16.69], [-3.777, -7.161, 17.746], [-6.996, -4.097, 17.879], [-3.742, -1.037, 17.941], [-7.765, -6.521, 18.525], [-4.603, -3.456, 18.489], [-1.33, -0.442, 18.765], [-6.828, -8.25, 20.045], [-3.533, -5.326, 19.671], [-6.76, -2.362, 20.001], [-4.39, -7.567, 20.482], [-7.693, -4.673, 20.598], [-4.164, -1.844, 20.533]]}, "structure_relaxed_in_r2scan": {"lattice_angstrom": [[-6.409, 0.0, 0.0], [-3.205, -9.064, 0.0], [0.53, 3.805, 38.638]], "species": ["Ga", "Ga", "Ga", "Ga", "Ga", "Ga", "Ga", "Ga", "Ga", "Ga", "P", "Ga", "Ga", "B", "B", "P", "P", "P", "P", "B", "B", "P", "P", "B", "B", "P", "B", "P", "B", "B", "B", "P", "P", "B", "P", "B", "P", "P", "B", "P", "B", "B", "P", "B", "P", "B", "P", "B", "P", "B", "P", "B", "P", "B", "P", "B", "P", "B", "P", "B", "P", "B", "P", "B", "P", "B", "P", "B", "P", "B", "P", "B", "P", "B", "P", "B", "P", "B", "P", "B", "P", "B", "P", "B", "P", "B", "P", "B", "P", "B", "P", "B", "P", "B", "P", "B", "P", "B", "P", "B", "P", "B", "P", "B", "P", "B", "P", "B", "P", "P", "P", "P", "B", "B", "B", "B", "P", "B", "B", "P", "P", "P", "P", "Ga", "Ga", "Ga", "Ga", "Ga", "Ga", "Ga", "Ga", "Ga", "Ga", "Ga", "Ga", "Ga", "Ga", "Ga", "Ga", "Ga", "Ga", "Ga", "Ga", "Ga", "Ga", "Ga", "Ga", "Ga", "Ga", "Ga", "Ga", "Ga", "Ga", "Ga", "Ga", "Ga", "Ga", "Ga", "Ga"], "cartesian_positions_angstrom": [[-5.848, -8.352, -15.55], [-6.144, -3.594, -17.044], [-4.037, -1.51, -16.342], [-2.899, -6.329, -16.336], [-6.587, -6.075, -16.215], [-1.343, -1.612, -15.666], [-9.268, -8.79, -15.472], [-3.248, -4.926, -14.255], [-4.578, -2.666, -14.157], [-6.232, -4.688, -14.142], [-1.664, -3.1, -13.836], [-7.436, -8.35, -13.509], [-4.22, -8.338, -13.4], [-4.846, -2.136, -12.077], [-1.66, -2.202, -12.066], [-3.15, -5.802, -12.057], [-3.265, -1.02, -12.003], [-6.348, -5.802, -12.052], [-6.487, -1.051, -12.002], [-7.944, -6.909, -12.006], [-4.747, -6.895, -11.947], [-4.815, -3.399, -10.537], [-1.613, -3.411, -10.499], [-3.2, -4.549, -10.501], [-6.4, -4.547, -10.499], [-8.003, -7.951, -10.37], [-6.405, -9.063, -10.345], [-4.798, -7.951, -10.34], [-3.209, -9.074, -10.35], [-4.801, -2.299, -8.856], [-1.599, -2.296, -8.843], [-3.209, -5.651, -8.841], [-6.411, -5.653, -8.84], [-8.016, -6.787, -8.808], [-3.2, -1.163, -8.806], [-4.809, -6.784, -8.79], [-6.402, -1.166, -8.803], [-4.805, -3.409, -7.232], [-3.203, -4.535, -7.225], [-1.6, -3.408, -7.225], [-6.409, -4.536, -7.224], [-6.408, -9.076, -7.209], [-8.011, -7.933, -7.211], [-3.202, -9.077, -7.208], [-4.806, -7.934, -7.204], [-8.011, -6.802, -5.608], [-6.408, -1.136, -5.606], [-4.806, -6.802, -5.605], [-3.204, -1.134, -5.607], [-4.805, -2.271, -5.619], [-6.408, -5.668, -5.615], [-1.602, -2.269, -5.616], [-3.204, -5.666, -5.615], [-6.409, -4.532, -4.006], [-8.012, -7.931, -4.006], [-3.205, -4.532, -4.006], [-4.807, -7.931, -4.006], [-3.205, 0.0, -4.006], [-4.807, -3.399, -4.006], [0.0, 0.0, -4.006], [-1.602, -3.399, -4.006], [-4.807, -2.266, -2.403], [-6.409, -5.665, -2.403], [-1.602, -2.266, -2.403], [-3.205, -5.665, -2.403], [-4.807, -6.798, -2.403], [-3.205, -1.133, -2.403], [-8.012, -6.798, -2.403], [-6.409, -1.133, -2.403], [-3.205, 0.0, -0.801], [-4.807, -3.399, -0.801], [0.0, 0.0, -0.801], [-1.602, -3.399, -0.801], [-3.205, -4.532, -0.801], [-4.807, -7.931, -0.801], [-6.409, -4.532, -0.801], [-8.012, -7.931, -0.801], [-4.807, -6.798, 0.801], [-3.205, -1.133, 0.801], [-8.012, -6.798, 0.801], [-6.409, -1.133, 0.801], [-1.602, -2.266, 0.801], [-3.205, -5.665, 0.801], [-4.807, -2.266, 0.801], [-6.409, -5.665, 0.801], [-3.205, -4.532, 2.403], [-4.807, -7.931, 2.403], [-6.409, -4.532, 2.403], [-8.012, -7.931, 2.403], [0.0, 0.0, 2.403], [-1.602, -3.399, 2.403], [-3.205, 0.0, 2.403], [-4.807, -3.399, 2.403], [-1.602, -2.266, 4.006], [-3.205, -5.665, 4.006], [-4.807, -2.266, 4.006], [-6.409, -5.665, 4.006], [-8.012, -6.798, 4.006], [-6.409, -1.133, 4.006], [-4.807, -6.798, 4.006], [-3.205, -1.133, 4.006], [-0.007, 0.014, 5.574], [-1.607, -3.402, 5.646], [-3.21, 0.013, 5.573], [-4.813, -3.4, 5.644], [-6.414, -4.534, 5.63], [-8.02, -7.932, 5.594], [-3.211, -4.534, 5.639], [-4.812, -7.934, 5.587], [-3.214, -1.1, 7.157], [-6.417, -1.09, 7.166], [-6.413, -5.715, 7.204], [-4.814, -6.837, 7.2], [-8.023, -6.823, 7.213], [-4.826, -2.214, 7.211], [-1.613, -2.224, 7.219], [-3.219, -5.704, 7.231], [-6.416, -9.068, 8.752], [-3.208, -9.062, 8.778], [-4.805, -7.989, 8.795], [-8.01, -7.975, 8.809], [-4.873, -2.931, 9.063], [-1.655, -2.994, 9.061], [-6.439, -4.672, 9.345], [-3.319, -4.661, 9.415], [-3.289, -1.513, 10.243], [-6.488, -1.549, 10.241], [-4.794, -6.526, 10.698], [-7.552, -6.67, 10.787], [-2.274, -4.495, 11.878], [-6.175, -8.441, 12.141], [-3.823, -2.268, 12.577], [-6.176, -3.598, 12.348], [-3.083, -7.103, 12.556], [-0.767, -0.789, 12.57], [-5.247, -5.722, 13.545], [-1.885, -2.729, 14.136], [-4.999, 0.2, 13.904], [-2.843, -5.118, 14.592], [-5.747, -2.127, 14.636], [-5.813, -8.013, 14.671], [-8.157, -7.002, 15.774], [-4.935, -4.065, 15.935], [-1.791, -0.824, 16.114], [-5.798, -6.324, 16.665], [-2.496, -3.324, 16.699], [-5.694, -0.364, 16.615], [-3.667, -7.138, 17.669], [-6.874, -4.146, 17.948], [-3.711, -0.979, 17.996], [-7.646, -6.603, 18.464], [-4.407, -3.47, 18.582], [-1.229, -0.442, 18.75], [-6.822, -8.302, 20.056], [-3.363, -5.427, 19.625], [-6.658, -2.424, 19.953], [-4.426, -7.537, 20.507], [-7.649, -4.714, 20.831], [-4.032, -1.808, 20.605]]}}], "notes_on_the_results": {"notes": ["in cells 1 and 2 the two interfaces together are rich in the semiconductor's anions, as the search could choose among a face's endings and add atoms; a real contact with fewer to draw on could have another barrier", "at hole barriers under 0.37 eV the Fermi level is inside r²SCAN's own valence band, whose holes may hold the barrier up", "the search could add or remove atoms at the chemical potentials given, as if from a reservoir, and the interface energy includes what that gained; had the two crystals been their only source, with pure elements left over, the same cells would give 1.54 J/m², or less if those elements reacted in turn"]}, "run_times": ["structure search with the learned potential PET-MAD, 2 runs (136 to 159 atoms): 469 to 627 s each on 16 vCPUs (Intel Xeon).", "r²SCAN relaxation in our DFT code, 2 runs (136 to 159 atoms): 199 to 209 s each on 16 vCPUs (AMD EPYC, Intel Xeon).", "r²SCAN single point in our DFT code (136 atoms): 284 s on 16 vCPUs (AMD EPYC).", "r²SCAN single point in our DFT code (159 atoms): 130 s on 16 vCPUs (AMD EPYC)."]}